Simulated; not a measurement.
{"material": "amorphous Al₀.₈Ti₀.₂O₁.₆ on GaN", "family": "amorphous insulators on GaN and silicon carbide", "design": {"channel": "GaN", "host": "Al", "guest": "Ti", "share": 0.2, "nitrogen": 0}, "what": "one cell of amorphous Al₀.₈Ti₀.₂O₁.₆", "formula": "Al36Ti9O72", "method": "Quenched from the melt with the learned potential PET-MAD, which also gave the vibrations, and relaxed with its cell in r²SCAN (our DFT code). The gap with vibrations is from one snapshot, so its difference from the gap at rest is noisy. A gap is at Γ. It passes over one filled level for every 20 anions, and up to as many empty ones that are spread over fewer than ten atoms. Our DFT code is version 0.2.0, and VASP is version 6.6.1, in our patched build r10. PET-MAD gives forces in two ways, as the gradient of its energy and by a quicker direct prediction, which needn't agree with it. This cell was quenched with the gradient, and the glasses in the method's own check against measurements with the direct forces. The optical permittivity is from r²SCAN in VASP.", "check_against_measurements": {"summary": "Barriers for holes were compared with 18 photoemission values from three groups, mostly of simple oxides on GaN. A change of insulator within one group's values was 0.63 eV off, against 1.03 eV for predicting no change, but among the metal oxides alone it was hardly better than predicting no change. Barriers for electrons failed the same check (1.6 eV off, no better than no change), and oxynitrides, the interface's own dipole and the other properties are unchecked.", "properties": {"barrier for holes": {"bar": "missed, with an error in a change of 0.63 eV, where 0.5 was allowed and predicting no change gives 1.03", "least_change_taken_as_resolved": "0.65 eV"}}, "failed": {"barrier for electrons": "an error in a change of 1.63 eV, against a bar of 0.50 and 1.60 for predicting no change"}}, "known_limit": "Against 12 measured cases on GaN and SiC, ten of this method's conduction edges were within about 0.8 eV, as often high as low. MgO's was about 3 eV too low, and that of an oxide of Al and Ti 1.5 eV too high. So a change in the barrier for electrons between insulators was no better than predicting none.", "caveats": ["By our own rule, a cell is partly crystallised if its cations' strongest Bragg peak is over half a perfect crystal's. Glassy ones have 0.15 to 0.4 of it, and some lie between.", "The hybrid's gaps of these glasses can miss those of real films by about 2 eV either way. Silica's is 9.9 eV against a measured 8.9 (Afanas'ev and Stesmans, 2000), and MgO's barriers on GaN are 2.3 eV for holes and 0.1 for electrons, against a measured 1.2 and 2.8 (Supardan and colleagues, 2019)."], "quench_ps": 13.8, "partly_crystallised": false, "density_g_cm3": 3.068, "optical_permittivity_zz": 3.031, "gap_ev": {"r2scan": 4.195, "hse06": 5.576, "dielectric_dependent_pbe0": 7.207, "dielectric_dependent_pbe0_with_vibrations": 6.608}, "cations": {"Al": {"anions_around": 4.472, "median_bond_angstrom": 1.809}, "Ti": {"anions_around": 5.222, "median_bond_angstrom": 1.896}}, "largest_force_left_ev_angstrom": 0.037, "structure_from_learned_potential": {"lattice_angstrom": [[11.208, 0.0, 0.0], [0.0, 11.208, 0.0], [0.0, 0.0, 11.208]], "sites_fractional": [["O", 0.2281, 0.49, 0.0315], ["O", 0.7767, 0.925, 0.1599], ["O", 0.2496, 0.6303, 0.3539], ["O", 0.7457, 0.5887, 0.3861], ["Al", 0.5887, 0.4043, 0.0787], ["O", 0.6033, 0.5407, 0.5816], ["O", 0.8779, 0.9839, 0.654], ["Al", 0.7135, 0.7156, 0.8831], ["Al", 0.722, 0.2289, 0.8672], ["Al", 0.8134, 0.2784, 0.1555], ["O", 0.9688, 0.6845, 0.618], ["Al", 0.8254, 0.3103, 0.586], ["Al", 0.8218, 0.4657, 0.9772], ["O", 0.1397, 0.9909, 0.5101], ["Al", 0.5007, 0.945, 0.6187], ["O", 0.7985, 0.8206, 0.8139], ["Al", 0.1709, 0.2244, 0.8078], ["Al", 0.8421, 0.025, 0.0453], ["Al", 0.0875, 0.8552, 0.0897], ["Al", 0.4537, 0.3069, 0.8551], ["O", 0.8758, 0.3124, 0.0112], ["O", 0.9594, 0.2216, 0.5713], ["O", 0.681, 0.374, 0.9281], ["O", 0.2268, 0.2262, 0.5212], ["Al", 0.4406, 0.3936, 0.3177], ["Al", 0.6075, 0.6914, 0.5394], ["O", 0.4176, 0.7622, 0.9545], ["O", 0.0431, 0.8167, 0.2319], ["O", 0.7424, 0.4908, 0.1115], ["O", 0.3782, 0.0619, 0.9447], ["O", 0.3038, 0.8202, 0.7862], ["Al", 0.2675, 0.8122, 0.9514], ["O", 0.0828, 0.3313, 0.3715], ["Ti", 0.0417, 0.9486, 0.3641], ["Ti", 0.4146, 0.7426, 0.2986], ["O", 0.9824, 0.5745, 0.3883], ["Al", 0.6092, 0.5168, 0.86], ["Al", 0.246, 0.0861, 0.5776], ["O", 0.4836, 0.9537, 0.7808], ["O", 0.3222, 0.8616, 0.3631], ["O", 0.3078, 0.328, 0.7983], ["O", 0.565, 0.1877, 0.846], ["O", 0.1551, 0.2741, 0.9583], ["O", 0.6528, 0.2594, 0.1369], ["O", 0.9785, 0.9429, 0.0057], ["Al", 0.4596, 0.772, 0.788], ["Ti", 0.5895, 0.1845, 0.476], ["O", 0.1525, 0.5819, 0.7952], ["O", 0.5344, 0.5357, 0.002], ["O", 0.1893, 0.9537, 0.9079], ["O", 0.04, 0.8356, 0.758], ["O", 0.4522, 0.061, 0.1744], ["Ti", 0.2387, 0.8492, 0.4983], ["Al", 0.0435, 0.9611, 0.8556], ["Ti", 0.8625, 0.5982, 0.5055], ["O", 0.8896, 0.9746, 0.3856], ["Ti", 0.3172, 0.0509, 0.1011], ["O", 0.6555, 0.0862, 0.3211], ["O", 0.5789, 0.6706, 0.8101], ["O", 0.3495, 0.5261, 0.6545], ["O", 0.6124, 0.9833, 0.0105], ["Al", 0.0872, 0.6807, 0.323], ["Al", 0.0044, 0.4438, 0.2835], ["O", 0.5675, 0.4522, 0.2415], ["Al", 0.561, 0.1622, 0.2238], ["O", 0.7659, 0.5689, 0.8723], ["O", 0.2548, 0.1058, 0.7332], ["O", 0.1372, 0.7294, 0.9965], ["O", 0.5126, 0.7021, 0.4116], ["O", 0.1597, 0.4742, 0.5586], ["O", 0.2494, 0.1956, 0.1499], ["O", 0.6579, 0.7386, 0.0259], ["O", 0.9869, 0.496, 0.9701], ["O", 0.7587, 0.7392, 0.5679], ["Al", 0.2221, 0.4509, 0.7195], ["Al", 0.9156, 0.1285, 0.6977], ["Al", 0.6398, 0.87, 0.1072], ["Al", 0.5322, 0.0466, 0.9024], ["O", 0.0945, 0.5638, 0.2076], ["O", 0.7961, 0.1034, 0.9217], ["Al", 0.2803, 0.5635, 0.5044], ["Al", 0.0291, 0.3468, 0.013], ["O", 0.091, 0.7982, 0.4345], ["Al", 0.2532, 0.5455, 0.1906], ["O", 0.2458, 0.8981, 0.1068], ["Al", 0.7919, 0.0289, 0.28], ["O", 0.0518, 0.3322, 0.1648], ["O", 0.8648, 0.4579, 0.5773], ["O", 0.523, 0.8012, 0.1862], ["Al", 0.7229, 0.4907, 0.2698], ["Ti", 0.8719, 0.8253, 0.673], ["O", 0.8496, 0.3843, 0.273], ["Al", 0.3136, 0.9834, 0.8101], ["O", 0.4894, 0.2444, 0.3381], ["O", 0.0985, 0.0748, 0.2816], ["Ti", 0.1002, 0.3184, 0.5403], ["O", 0.105, 0.3355, 0.7176], ["O", 0.2302, 0.7083, 0.586], ["O", 0.86, 0.1288, 0.1731], ["O", 0.7242, 0.2652, 0.4809], ["Al", 0.1212, 0.5767, 0.9525], ["O", 0.3775, 0.6399, 0.164], ["O", 0.5239, 0.4208, 0.773], ["O", 0.0333, 0.1109, 0.8015], ["Al", 0.1077, 0.7022, 0.6942], ["O", 0.3512, 0.9691, 0.5757], ["Al", 0.5008, 0.6792, 0.0617], ["Al", 0.1272, 0.2255, 0.2543], ["O", 0.4381, 0.3219, 0.0147], ["O", 0.5951, 0.0445, 0.5567], ["O", 0.5144, 0.7899, 0.6295], ["Ti", 0.4857, 0.44, 0.6051], ["O", 0.3161, 0.4024, 0.219], ["O", 0.8005, 0.2408, 0.7286], ["O", 0.5015, 0.2787, 0.5761], ["O", 0.399, 0.4671, 0.4479], ["Al", 0.2859, 0.3387, 0.0647]]}, "structure_after_r2scan": {"lattice_angstrom": [[10.999, 0.115, 0.065], [0.115, 11.05, -0.297], [0.065, -0.297, 11.384]], "sites_fractional": [["O", 0.2252, 0.4899, 0.0339], ["O", 0.7827, 0.9132, 0.1617], ["O", 0.2464, 0.6335, 0.3582], ["O", 0.7317, 0.5976, 0.3985], ["Al", 0.5843, 0.4073, 0.0788], ["O", 0.6078, 0.5272, 0.5763], ["O", 0.8738, 0.9829, 0.6541], ["Al", 0.7126, 0.7132, 0.8786], ["Al", 0.7256, 0.2283, 0.8627], ["Al", 0.8115, 0.2788, 0.1557], ["O", 0.9729, 0.6787, 0.6276], ["Al", 0.8246, 0.3053, 0.5853], ["Al", 0.8208, 0.4683, 0.9841], ["O", 0.1422, 0.9969, 0.5163], ["Al", 0.5089, 0.9304, 0.6152], ["O", 0.7933, 0.8243, 0.8177], ["Al", 0.1723, 0.229, 0.806], ["Al", 0.8207, 0.0196, 0.0353], ["Al", 0.0795, 0.8598, 0.0956], ["Al", 0.4561, 0.3039, 0.8517], ["O", 0.8762, 0.3144, 0.0176], ["O", 0.962, 0.2128, 0.5697], ["O", 0.6805, 0.3725, 0.9331], ["O", 0.2284, 0.226, 0.5237], ["Al", 0.4373, 0.3955, 0.3177], ["Al", 0.6165, 0.6731, 0.5178], ["O", 0.4136, 0.7631, 0.95], ["O", 0.0454, 0.8219, 0.2378], ["O", 0.7384, 0.5018, 0.1169], ["O", 0.3932, 0.0534, 0.9445], ["O", 0.3013, 0.8182, 0.7835], ["Al", 0.2625, 0.8165, 0.9487], ["O", 0.083, 0.3361, 0.3741], ["Ti", 0.0454, 0.958, 0.3694], ["Ti", 0.4097, 0.7482, 0.2955], ["O", 0.9766, 0.5815, 0.3905], ["Al", 0.6096, 0.5116, 0.862], ["Al", 0.2565, 0.0882, 0.5816], ["O", 0.4955, 0.942, 0.7778], ["O", 0.309, 0.8689, 0.3583], ["O", 0.3089, 0.3338, 0.7975], ["O", 0.5698, 0.18, 0.8421], ["O", 0.1588, 0.2717, 0.9587], ["O", 0.6491, 0.2618, 0.1366], ["O", 0.9745, 0.9461, 0.0072], ["Al", 0.4592, 0.7616, 0.7775], ["Ti", 0.5856, 0.1738, 0.4719], ["O", 0.1532, 0.5856, 0.7995], ["O", 0.5291, 0.5361, 0.001], ["O", 0.1935, 0.9655, 0.9109], ["O", 0.0392, 0.843, 0.7635], ["O", 0.4568, 0.0548, 0.1672], ["Ti", 0.2352, 0.8481, 0.4979], ["Al", 0.0428, 0.972, 0.8641], ["Ti", 0.8681, 0.5971, 0.5158], ["O", 0.8907, 0.9904, 0.3866], ["Ti", 0.3189, 0.0482, 0.0941], ["O", 0.653, 0.0828, 0.3142], ["O", 0.5793, 0.661, 0.8067], ["O", 0.3531, 0.5309, 0.6602], ["O", 0.6416, 0.9886, 0.0118], ["Al", 0.0818, 0.687, 0.3269], ["Al", 0.0014, 0.4456, 0.2871], ["O", 0.5604, 0.4592, 0.2419], ["Al", 0.5604, 0.1625, 0.2206], ["O", 0.7687, 0.564, 0.875], ["O", 0.2665, 0.1078, 0.7359], ["O", 0.1312, 0.7339, 0.9956], ["O", 0.5049, 0.7019, 0.4058], ["O", 0.1611, 0.4759, 0.5644], ["O", 0.2521, 0.1965, 0.1463], ["O", 0.6514, 0.7417, 0.0183], ["O", 0.9871, 0.4963, 0.9745], ["O", 0.7616, 0.7352, 0.5753], ["Al", 0.2236, 0.4526, 0.7185], ["Al", 0.9198, 0.1282, 0.6964], ["Al", 0.6409, 0.8704, 0.1109], ["Al", 0.5495, 0.0383, 0.9002], ["O", 0.0883, 0.5659, 0.2118], ["O", 0.8056, 0.1031, 0.9093], ["Al", 0.2792, 0.566, 0.5075], ["Al", 0.031, 0.3481, 0.019], ["O", 0.0794, 0.8044, 0.4426], ["Al", 0.249, 0.549, 0.1906], ["O", 0.2412, 0.9007, 0.1049], ["Al", 0.7962, 0.0278, 0.2744], ["O", 0.052, 0.3314, 0.168], ["O", 0.8784, 0.4487, 0.5684], ["O", 0.5204, 0.8054, 0.1852], ["Al", 0.7159, 0.5007, 0.2727], ["Ti", 0.872, 0.8257, 0.6795], ["O", 0.8435, 0.3897, 0.2745], ["Al", 0.3206, 0.9829, 0.8107], ["O", 0.4856, 0.2453, 0.3363], ["O", 0.1044, 0.0787, 0.285], ["Ti", 0.0965, 0.3195, 0.5418], ["O", 0.104, 0.3377, 0.717], ["O", 0.2278, 0.7104, 0.5866], ["O", 0.8521, 0.1255, 0.1656], ["O", 0.7192, 0.2588, 0.4847], ["Al", 0.1207, 0.5776, 0.9535], ["O", 0.3676, 0.6484, 0.1601], ["O", 0.532, 0.4108, 0.7692], ["O", 0.0381, 0.1157, 0.7985], ["Al", 0.1134, 0.7068, 0.703], ["O", 0.3558, 0.9604, 0.5768], ["Al", 0.4938, 0.6847, 0.0575], ["Al", 0.1314, 0.2282, 0.2552], ["O", 0.4389, 0.3204, 0.0099], ["O", 0.5946, 0.0326, 0.5467], ["O", 0.5184, 0.773, 0.6224], ["Ti", 0.4857, 0.4337, 0.6057], ["O", 0.3144, 0.4055, 0.2177], ["O", 0.8024, 0.2457, 0.727], ["O", 0.4883, 0.2667, 0.5731], ["O", 0.398, 0.4659, 0.4521], ["Al", 0.2859, 0.3373, 0.0632]]}, "run_times": ["r²SCAN and HSE06 on the channel's crystal in our DFT code (4 atoms): 11 s on 16 vCPUs (Intel Xeon).", "melt and quench of the insulator on the channel with PET-MAD, 10 runs (307 atoms): 902 to 2,682 s each on 16 vCPUs (AMD EPYC, Intel Xeon).", "r²SCAN relaxation of the stack in our DFT code, 10 runs (397 atoms): 417 to 800 s each on 16 vCPUs (AMD EPYC, Intel Xeon).", "melt, quench and vibrations of the glass with PET-MAD, on its energy's gradient, 6 runs (117 atoms): 2,584 to 2,956 s each on 4 vCPUs (Intel Xeon).", "r²SCAN relaxation of the glass in our DFT code, 6 runs (117 atoms): 108 to 408 s each on 16 vCPUs (AMD EPYC, Intel Xeon).", "levels of the glass in our DFT code, once with HSE06 and twice with dielectric-dependent PBE0, 6 runs (117 atoms): 160 to 321 s each on 16 vCPUs (AMD EPYC, Intel Xeon)."]}